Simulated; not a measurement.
{"formula": "ThIBr", "space_group": "P3m1", "property": "Bader charges", "method": {"name": "r²SCAN+rVV10, with Bader's analysis of the density", "program": "our DFT code", "known_error": "In our tests on over 100 crystals, our DFT code's and VASP's mean charges of an element differed by 0.01 e in the median, and by about 0.3 e at most, in perchlorates, where our DFT code's match a calculation with all the electrons."}, "notes": ["A Bader charge is not an oxidation state: in a salt it's usually smaller, and in an alloy it also counts how the atoms share the space.", "Our own script averages the atoms' charges, and gives any maximum of the density on a bond between two like atoms of a non-metal or metalloid to those atoms.", "Electrons between the atoms, as in an electride, count as an atom's unless the density has a maximum there.", "The values leave out spin–orbit coupling."], "values": {"mean_charges_e": {"Th": 1.34, "I": -0.63, "Br": -0.71}, "mean_basin_volumes_Å3": {"Th": 26.7, "I": 38.1, "Br": 33.0}}, "structure": {"cell": {"a": 3.803, "c": 7.803}, "sites": [["Th", "1a", 0, 0, 0], ["I", "1b", "1/3", "2/3", 0.2983], ["Br", "1c", "2/3", "1/3", 0.7278]], "relaxed_in": "r²SCAN+rVV10", "starting_structure": "a calculated one from the Alexandria database"}, "ground_state": {"method": "r²SCAN+rVV10", "program": "our DFT code", "energy_above_hull_meV_per_atom": 21, "magnetic_order": "none"}, "run_times": {"this_property": ["Our DFT code, r²SCAN+rVV10 single point with Bader charges (3 atoms, 2,700 k-points): 47 s on 4 vCPUs (Intel Xeon)."]}}